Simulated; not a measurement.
{"formula": "Sc2TiMnSi2", "space_group": "P-4m2", "property": "magnetic moments under pressure", "method": {"name": "r²SCAN, from cells of slightly less and more volume with the shape and atoms relaxed, at 0 K", "program": "dft", "known_error": "In our tests of r²SCAN on three strongly magnetic metals, the net moment's fall with pressure was within 12% of the measured one in two of them, but three times too small in YFe₂, and in 29 crystals whose d ln m/d ln V was 1 or more, another meta-GGA found no magnetic order in half, and typically differed by a factor of two in the rest."}, "notes": ["The remaining notes are on the crystal's structure and ground state.", "r²SCAN can give a metal moments that are too large, or that the real one lacks, and can choose the wrong order."], "structure": {"cell": {"a": 3.848, "c": 7.039}, "sites": [["Sc", "2g", 0, 0.5, 0.3454], ["Ti", "1a", 0, 0, 0], ["Mn", "1b", 0.5, 0.5, 0], ["Si", "2g", 0, 0.5, 0.7498]], "relaxed_in": "r²SCAN", "starting_structure": "a calculated one from the Open Quantum Materials Database"}, "values": {"log_moment_slope_with_log_volume": 1.28, "hydrostatic_bulk_modulus_GPa": 96.5}, "ground_state": {"method": "r²SCAN", "program": "dft", "energy_above_hull_meV_per_atom": 1, "magnetic_order": "ferrimagnetic"}, "notes_on_the_results": {"notes": ["With 2% less and more volume (steps of 0.02 in ln V), and the shape and atoms relaxed, in the same magnetic order, the pressure changes by +2.00 and −1.86 GPa, which is a bulk modulus of 96.5 GPa. Each 1% of volume changes a by 0.38% and c by 0.25%.", "The integral of the spin density's size, which is 0.90 μB per atom, changes by −2.61% when squeezed and by +2.49% when stretched, so d ln m/d ln V is 1.28. The net moment changes by −0.044 and +0.037 μB per formula unit."]}, "run_times": {"this_property": ["r²SCAN relaxation in a fixed cell, 5 runs (6 atoms, 810 k-points, spin-polarised): from 14 s (4 steps) to 35 s (3 steps) on 16 vCPUs, summing to 2.0 min."]}}